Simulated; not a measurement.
{"formula": "NaAlP2S6", "space_group": "Fdd2", "property": "surface energy and band edges", "of": {"face": "(1 1 1)", "terminations": ["S, with S at 0.53 Å and NaP at 1.17 Å beneath it as cut", "S, with S at 0.64 Å and AlS at 0.87 Å beneath it as cut"]}, "method": {"name": "r²SCAN on a slab", "program": "dft"}, "notes": ["The cut breaks 2.7 Al–S (2.46 to 2.47 Å) and 2.7 Na–S (2.89 to 2.90 Å) bonds per nm², for the two new faces together.", "The slab's two sides differ, so its energy and stress are their means, and any pair of numbers is in the order of the terminations.", "The slab is bare and stoichiometric. A learned potential (PET-OMat) chose its cut.", "The remaining notes are on the crystal's structure and ground state.", "The gap in r²SCAN is typically 20 to 30% too narrow, by our tests."], "caution": "Some of these results are doubtful; see the notes after them.", "values": {"mean_surface_energy_J_per_m2": null, "ionisation_energy_eV": null, "electron_affinity_eV": null}, "structure": {"cell": {"a": 8.198, "b": 11.026, "c": 20.862}, "sites": [["Na", "8a", 0, 0, 0], ["Al", "8a", 0, 0, 0.3361], ["P", "16b", 0.1102, 0.4409, 0.6758], ["S", "16b", 0.0038, 0.2786, 0.8487], ["S", "16b", 0.03, 0.2392, 0.5099], ["S", "16b", 0.034, 0.267, 0.668]], "relaxed_in": "r²SCAN", "starting_structure": "a calculated one from the Materials Project", "slab": {"atoms": 60, "thickness_A": 18.8, "surface_cell": {"a": 6.87, "b": 11.21, "gamma": 102.6}}}, "ground_state": {"method": "r²SCAN", "program": "dft", "energy_above_hull_meV_per_atom": 0, "magnetic_order": "none"}, "notes_on_the_results": {"notes": ["As cut, the slab has an electric field inside, from a polar cut or from charge that passes between its sides, and it wasn't relaxed. Another termination of this face needn't have one. Such a field tilts a slab's levels, and makes its energy depend on its thickness. So its figures are unreliable, and none is given as a value."], "on_the_method": {"known_error": "None applies, since it gives no value."}}, "run_times": {"this_property": ["The learned potential PET-OMat, first guess at the structure, which DFT may not use (20 atoms): 15 s on 4 vCPUs (AMD EPYC).", "The learned potential PET-OMat, screening and relaxations of candidate slabs, 4 runs (at most 128 atoms): from 2.0 min (1 face) to 9.2 min (14 faces) on 16 vCPUs, summing to 17 min.", "r²SCAN relaxation in a fixed cell (80 atoms, 3 k-points, cell with vacuum, 7 steps): 58 s on 16 vCPUs (AMD EPYC).", "r²SCAN single point, 3 runs: from 10 s (20 atoms, 24 k-points) to 68 s (80 atoms, 3 k-points, cell with vacuum) on 4 vCPUs, summing to 94 s.", "r²SCAN relaxation in a fixed cell, 2 runs (cell with vacuum): 64 s (60 atoms, 4 k-points, 8 steps) and 2.7 min (120 atoms, 3 k-points, 9 steps) on 16 vCPUs (Intel Xeon).", "r²SCAN single point, 11 runs: from 21 s (80 atoms, 2 k-points, cell with vacuum) to 5.2 min (100 atoms, 35 k-points, cell with vacuum) on 16 vCPUs, summing to 20 min.", "r²SCAN single point, 2 runs (20 atoms): 18 s (24 k-points) and 26 s (30 k-points) on 4 vCPUs (Intel Xeon).", "r²SCAN single point with band energies (120 atoms, 3 k-points, bands at 10 k-points, cell with vacuum): 3.5 min on 16 vCPUs (Intel Xeon).", "r²SCAN single point with band energies, 2 runs (20 atoms, bands at 1 k-point): 15 s (15 k-points) and 19 s (3×3×3 k-mesh) on 4 vCPUs (Intel Xeon).", "HSE06 single point with band energies (20 atoms, 15 k-points, bands at 3 k-points): 26 s on 16 vCPUs (Intel Xeon).", "HSE06 single point (80 atoms, 2 k-points, cell with vacuum): 93 s on 16 vCPUs (Intel Xeon).", "Together these used 13 vCPU-hours.", "These runs were for 5 cuts of its faces together."]}}